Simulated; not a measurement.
{"formula": "Pd6TeSe", "space_group": "Amm2", "property": "Bader charges", "method": {"name": "r²SCAN, with Bader's analysis of the density", "program": "our DFT code", "known_error": "In our tests on over 100 crystals, our DFT code's and VASP's mean charges of an element differed by 0.01 e in the median, and by about 0.3 e at most, in perchlorates, where our DFT code's match a calculation with all the electrons."}, "notes": ["Sites are numbered by element in the order of the structure's list, and are given only where an element's atoms differ by 0.05 e or more.", "A Bader charge is not an oxidation state: in a salt it's usually smaller, and in an alloy it also counts how the atoms share the space.", "Our own script averages the atoms' charges, and gives any maximum of the density on a bond between two like atoms of a non-metal or metalloid to those atoms.", "Electrons between the atoms, as in an electride, count as an atom's unless the density has a maximum there.", "The values leave out spin–orbit coupling."], "values": {"mean_charges_e": {"Pd": -0.04, "Te": 0.37, "Se": -0.13}, "charges_of_unlike_sites_e": {"Pd1": -0.03, "Pd2": -0.11, "Pd3": 0.0, "Pd4": -0.05}, "mean_basin_volumes_Å3": {"Pd": 16.1, "Te": 18.8, "Se": 16.7}}, "structure": {"cell": {"a": 4.03, "b": 7.229, "c": 9.07}, "sites": [["Pd", "2a", 0, 0, 0], ["Pd", "2b", 0.5, 0, 0.2123], ["Pd", "4d", 0, 0.2048, 0.7195], ["Pd", "4e", 0.5, 0.2197, 0.4909], ["Te", "2a", 0, 0, 0.4078], ["Se", "2b", 0.5, 0, 0.8142]], "relaxed_in": "r²SCAN", "starting_structure": "a calculated one from the Alexandria database"}, "ground_state": {"method": "r²SCAN", "program": "our DFT code", "energy_above_hull_meV_per_atom": 65, "magnetic_order": "none"}, "run_times": {"this_property": ["Our DFT code, r²SCAN single point with Bader charges (8 atoms, 686 k-points): 60 s on 4 vCPUs (AMD EPYC)."]}}